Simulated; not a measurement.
{"formula": "Sr2YTaO6", "space_group": "P2_1/c", "property": "Seebeck coefficient against doping and temperature", "of": {"carriers": "holes"}, "method": {"name": "Boltzmann equation at a constant relaxation time, on r²SCAN's bands with spin–orbit coupling", "program": "The DFT code and BoltzTraP2 26.3.1", "known_error": "In our only tests with gaps over 1 eV in r²SCAN, on three oxides and TiCoSb, whose gaps reach 2.2 eV, it fell short of all 14 measured coefficients, typically by a third. Our checks add no k-points between the lines that a note describes, so a value can occasionally be off by several times what they show, above all where many bands cross near an edge, as in a supercell."}, "notes": ["Each mass is that of one parabolic band with as many holes and the same conductivity or Seebeck coefficient.", "The values without an axis are for grains of all orientations side by side. In so low a symmetry the axes are the conductivity's principal ones, which are found anew at each doping and temperature.", "While one sign of carrier conducts, the coefficient depends on how the relaxation time changes with energy, and not on its length. The second set of values has scattering in proportion to the density of states, which in doped crystals missed measurements by more, nearly always falling short, and sometimes had the wrong sign.", "Doping only moves the Fermi level in the static crystal's bands, which is crude at 10²¹ per cm³. Phonon drag and polarons are left out, and whether the crystal can be so doped or so heated isn't calculated.", "The remaining notes are on the crystal's structure and ground state.", "In a wide-gap oxide of Ti, V, Nb, Ta, Mo or W, the gap in r²SCAN is typically 0 to 15% below the measured edge of absorption, by our tests."], "caution": "Some of these results are doubtful; see the notes after them.", "values": {"net_doping_per_cm3": [1e+18, 1e+19, 1e+20, 1e+21], "seebeck_coefficient_microvolt_per_K": {"300 K": [805, 607, 409, 212], "600 K": [868, 669, 471, 274], "900 K": [914, 715, 517, 320]}, "seebeck_coefficient_with_scattering_by_density_of_states_microvolt_per_K": {"300 K": [771, 572, 376, 189], "600 K": [857, 658, 460, 265], "900 K": [905, 706, 508, 311]}, "seebeck_coefficient_by_axis_microvolt_per_K": {"best conducting": {"300 K": [798, 600, 401, 206], "600 K": [856, 657, 459, 261], "900 K": [900, 701, 503, 306]}, "second": {"300 K": [810, 612, 413, 212], "600 K": [866, 667, 469, 271], "900 K": [911, 713, 514, null]}, "third": {"300 K": [811, 612, 414, 220], "600 K": [886, 687, 489, 292], "900 K": [932, 733, 535, null]}}, "conductivity_over_relaxation_time_1e18_per_ohm_m_s": {"300 K": [0.0043, 0.043, 0.42, 4.0], "600 K": [0.0031, 0.031, 0.31, 3.0], "900 K": [0.0026, 0.026, 0.26, 2.6]}, "conductivity_over_relaxation_time_by_axis_1e18_per_ohm_m_s": {"best conducting": {"300 K": [0.0053, 0.053, 0.52, 4.8], "600 K": [0.0035, 0.035, 0.35, 3.4], "900 K": [0.0029, 0.029, 0.28, 2.8]}, "second": {"300 K": [0.0042, 0.042, 0.42, 4.0], "600 K": [0.003, 0.03, 0.3, 2.9], "900 K": [0.0026, 0.026, 0.26, 2.5]}, "third": {"300 K": [0.0034, 0.034, 0.34, 3.2], "600 K": [0.0027, 0.027, 0.27, 2.6], "900 K": [0.0025, 0.025, 0.25, 2.5]}}, "fermi_level_below_the_valence_band_top_eV": {"300 K": [-0.19, -0.13, -0.07, 0.0], "600 K": [-0.42, -0.3, -0.19, -0.06], "900 K": [-0.68, -0.5, -0.32, -0.13]}, "conductivity_mass_in_electron_masses": {"300 K": [6.6, 6.6, 6.6, 7.0], "600 K": [9.1, 9.1, 9.2, 9.5], "900 K": [11, 11, 11, 11]}, "seebeck_mass_in_electron_masses": {"300 K": [11, 11, 11, 11], "600 K": [9.1, 9.1, 9.1, 8.9], "900 K": [8.6, 8.6, 8.6, 8.6]}, "highest_power_factor_over_relaxation_time_1e10_W_per_m_K2_s": {"300 K": 18, "600 K": 22, "900 K": 26}, "doping_at_that_power_factor_per_cm3": {"300 K": 1e+21, "600 K": 1e+21, "900 K": 1e+21}, "seebeck_coefficient_at_that_power_factor_microvolt_per_K": {"300 K": 212, "600 K": 274, "900 K": 320}, "gap_of_these_bands_eV": 4.38}, "structure": {"cell": {"a": 5.808, "b": 5.883, "c": 10.069, "beta": 125.03}, "sites": [["Sr", "4e", 0.258, 0.0362, 0.7497], ["Y", "2a", 0, 0, 0], ["Ta", "2d", 0.5, 0, 0.5], ["O", "4e", 0.1848, 0.0237, 0.2655], ["O", "4e", 0.2678, 0.6973, 0.041], ["O", "4e", 0.3502, 0.226, 0.0447]], "relaxed_in": "r²SCAN", "starting_structure": "a measured one from the Crystallography Open Database"}, "ground_state": {"method": "r²SCAN", "program": "dft", "energy_above_hull_meV_per_atom": 0, "magnetic_order": "none"}, "notes_on_the_results": {"notes": ["The holes are so heavy that they may hop rather than move in bands, which the calculation assumes.", "The bands have a gap of 4.38 eV, against a gap of 4.43 eV without spin–orbit coupling.", "Within 0.3 eV of their top, the valence bands have maxima at a point near k = (0.15, 0, −0.03) (2 valleys), at the zone-boundary point k = (0.5, 0.5, −0.5) (one valley, 0.03 eV lower), at Γ (one valley, 0.07 eV lower), at a point near k = (0.26, 0.03, −0.08) (2 valleys, 0.09 eV lower) and further off at other points. Here k is in the reciprocal axes of the conventional cell. Valleys with a barrier of under 15 meV between them count as one. Where two bands cross, the interpolation can make the crossing look like a valley.", "The sums count the calculated bands' states within 1.2 eV of the band edges, with BoltzTraP2's limit on the Fermi function's argument (fd._FD_XMAX) set to 60. For the second set, our script finds the mean squared velocity at each energy in bins of 0.005 meV, on up to eight randomly shifted k-meshes.", "BoltzTraP2 interpolated the bands from 629 k-points that symmetry leaves distinct, and misses further points near the edges by about 2 meV. The crystal's lattice planes lie up to 8.2 Å apart, so each k-point near a band edge was put on a line of 12 across the zone, at right angles to those planes. As a check, the sums were repeated with lines of half as many, and with a Fourier series that is smoother from one line to the next, each time with other random shifts. That changes the given tables of Seebeck coefficients and conductivities by 3% or less, with a coefficient's size taken as at least 86 μV/K and at most 500. Any that it changes by over 5%, or doesn't give, is null, as is an axis's coefficient wherever its conductivity is. So is any mass or power factor that rests on one, or itself changes by over 10%, or whose best doping isn't settled.", "The highest power factor is sought among the dopings of 10¹⁷ to 10²¹ per cm³ that give the coefficient the carriers' own sign, and leave the Fermi level within 0.5 eV of the gap. At 300, 600 and 900 K it is still rising at one of those limits."]}, "run_times": {"this_property": ["r²SCAN+SOC single point with band energies, 4 runs (20 atoms, 36 k-points): from 29 s (bands at 48 k-points) to 3.4 min (bands at 209 k-points) on 16 vCPUs, summing to 7.2 min.", "BoltzTraP2, band interpolation and Boltzmann transport, 3 runs (20 atoms, 23 bands): from 29 s (320 irreducible k-points) to 32 s (629 irreducible k-points) on 4 vCPUs (AMD EPYC), summing to 92 s.", "BoltzTraP2, band interpolation and search for valleys (20 atoms, 23 bands, 217 irreducible k-points): 3 s on 4 vCPUs (AMD EPYC).", "Together these used 2.0 vCPU-hours."]}}